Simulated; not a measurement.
{"formula": "Hf2Fe3Si4", "space_group": "Cmce", "property": "plasma frequency and Fermi velocity", "method": {"name": "r²SCAN", "program": "The DFT code and BoltzTraP2 26.3.1", "known_error": "In our tests on 28 metals, its plasma frequencies missed the measured ones by 13% in the median and were mostly too high, most of all in the magnets Fe and FeSn, at 1.7 and 2.6 times the measured."}, "notes": ["BoltzTraP2 interpolated the bands from 1112 irreducible k-points. The sums over the Fermi surface are at 300 K, without spin–orbit coupling. The plasma frequency is Drude's, unscreened. All electrons are taken to have one mean free path λ, which isn't calculated. Correlations that make electrons heavier are left out.", "These are the figures of the magnetic order that is given, and can change much with that order.", "The remaining notes are on the crystal's structure and ground state.", "r²SCAN puts the magnetic metals Cr, Fe and Co too low in energy beside many of their compounds, so one that has been made can seem unstable, most of all where that element is among its competing phases.", "r²SCAN can give a metal moments that are too large, or that the real one lacks, and can choose the wrong order."], "values": {"plasma_frequency_eV": 2.7, "rms_fermi_velocity_1e5_m_per_s": 3.11, "resistivity_times_mean_free_path_1e-16_ohm_m2": 22.7, "lowest_plasma_frequency_eV": 1.99, "highest_plasma_frequency_eV": 3.29, "resistivity_times_mean_free_path_along_best_axis_1e-16_ohm_m2": 16.1, "resistivity_times_mean_free_path_along_worst_axis_1e-16_ohm_m2": 45.6, "spin_polarisation_of_current_percent": 10}, "structure": {"cell": {"a": 5.115, "b": 13.976, "c": 6.754}, "sites": [["Hf", "8f", 0, 0.1029, 0.3981], ["Fe", "4a", 0, 0, 0], ["Fe", "8e", 0.25, 0.2671, 0.25], ["Si", "8e", 0.25, 0.4368, 0.25], ["Si", "8f", 0, 0.1724, 0.02]], "relaxed_in": "r²SCAN", "starting_structure": "a calculated one from the Alexandria database"}, "ground_state": {"method": "r²SCAN", "program": "dft", "energy_above_hull_meV_per_atom": 30, "magnetic_order": "ferromagnetic"}, "notes_on_the_results": {"notes": ["The plasma frequency is 3.29 eV along c, 2.67 along a and 1.99 along b, with a root mean square of 2.70.", "The resistivity times λ is 16.1 × 10⁻¹⁶ Ω m² along c, 20.8 along a and 45.6 along b, with a harmonic mean of 22.7.", "The mean plasma frequency is 2.01 eV for the majority spin and 1.81 eV for the minority spin, which add in squares. In these sums the two spins have 0.17 and 0.22 states per eV and atom, with root-mean-square velocities of 3.53 and 2.76 × 10⁵ m/s. With one relaxation time, the current's spin polarisation is 10%, in favour of the majority spin."]}, "run_times": {"this_property": ["r²SCAN single point with band energies, 9 runs (18 atoms, 420 k-points, spin-polarised): from 47 s (bands at 70 k-points) to 2.8 min (bands at 320 k-points) on 16 vCPUs, summing to 14 min.", "BoltzTraP2, band interpolation and Boltzmann transport, 4 runs (18 atoms): from 3 s (15 bands, 70 irreducible k-points) to 8 s (17 bands, 1,112 irreducible k-points) on 4 vCPUs (AMD EPYC), summing to 20 s.", "Together these used 3.8 vCPU-hours."]}}